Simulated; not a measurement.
{"formula": "La3PdGa3Ge2", "space_group": "P-62m", "property": "plasma frequency and Fermi velocity", "method": {"name": "r²SCAN", "program": "The DFT code and BoltzTraP2 26.3.1", "known_error": "In our tests on 28 metals, its plasma frequencies missed the measured ones by 13% in the median and were mostly too high, most of all in the magnets Fe and FeSn, at 1.7 and 2.6 times the measured."}, "notes": ["BoltzTraP2 interpolated the bands from 231 irreducible k-points. The sums over the Fermi surface are at 300 K, without spin–orbit coupling. The plasma frequency is Drude's, unscreened. All electrons are taken to have one mean free path λ, which isn't calculated. Correlations that make electrons heavier are left out."], "structure": {"cell": {"a": 7.329, "c": 4.409}, "sites": [["La", "3f", 0.4087, 0, 0], ["Pd", "1a", 0, 0, 0], ["Ga", "3g", 0.7763, 0, 0.5], ["Ge", "2d", "1/3", "2/3", 0.5]], "relaxed_in": "r²SCAN", "starting_structure": "a calculated one from the Alexandria database"}, "values": {"plasma_frequency_eV": 2.89, "rms_fermi_velocity_1e5_m_per_s": 4.31, "resistivity_times_mean_free_path_1e-16_ohm_m2": 26.7, "lowest_plasma_frequency_eV": 2.78, "highest_plasma_frequency_eV": 3.09, "resistivity_times_mean_free_path_along_best_axis_1e-16_ohm_m2": 21.3, "resistivity_times_mean_free_path_along_worst_axis_1e-16_ohm_m2": 30.7}, "ground_state": {"method": "r²SCAN", "program": "dft", "energy_above_hull_meV_per_atom": 91, "magnetic_order": "none"}, "notes_on_the_results": {"notes": ["The plasma frequency is 2.78 eV in the ab plane and 3.09 along c, with a root mean square of 2.89. On their own k-mesh, these sums have 0.39 states per eV and atom at the Fermi level.", "The resistivity times λ is 30.7 × 10⁻¹⁶ Ω m² in the ab plane and 21.3 along c, with a harmonic mean of 26.7."]}, "run_times": {"this_property": ["r²SCAN single point with band energies, 2 runs (9 atoms, 243 k-points): 31 s (bands at 48 k-points) and 40 s (bands at 96 k-points) on 4 vCPUs (AMD EPYC).", "r²SCAN single point with band energies, 3 runs (9 atoms, 243 k-points): from 21 s (bands at 231 k-points) to 37 s (bands at 320 k-points) on 16 vCPUs (AMD EPYC), summing to 95 s.", "BoltzTraP2, band interpolation and Boltzmann transport, 3 runs (9 atoms): from 3 s (5 bands, 48 irreducible k-points) to 3 s (5 bands, 231 irreducible k-points) on 4 vCPUs (AMD EPYC), summing to 9 s.", "Together these used 31 vCPU-minutes."]}}